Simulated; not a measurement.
{"material": "Im-3m Ta(110) on P4₂/nmc Nb₄O₅(100)", "family": "joints between two conductors", "design": {"substrate": "Nb4O5", "film": "Ta", "fit": 1}, "method": "One abrupt interface between two stoichiometric slabs in vacuum, at 0 K, with the film strained to the substrate. Indices are on the axes of each space group's standard setting. Each crystal was relaxed beforehand in r²SCAN+rVV10 in VASP. The learned potential PET-MAD ranked its faces and endings, and with D3 chose the arrangement, and but for magnetic metals and some other magnets set the film's thinning and inner displacements and each slab's far face, which DFT holds as they are. r²SCAN+rVV10 in our DFT code (PAW, 480 eV, dipole correction) relaxed up to 6 Å on each side of the interface, and the same atoms of each slab alone, for up to three pairs of endings. The values are those of the pair with the highest work of separation less the cost of its two cuts, which is the potential's less what the bare slabs gain in DFT.", "check_against_measurements": {"summary": "The works were compared with published values for 30 pairs. The 6 pairs of solid elements, whose values rest on estimated surface energies, were 0.27 J/m² off (root mean square), but the 24 of a metal on a carbide, nitride or boride, mostly measured as liquid drops and then raised by 28% (the median by which the solid metals' calculated surface energies exceed their liquids' measured surface tensions), were 1.3 J/m² too high on average, and their differences hardly beat predicting none (1.15 against 1.26 J/m²). The work functions of 41 faces, nearly all of elements, were 0.31 eV off, and 0.11 eV too low on average. Works between other compounds, and the distance, are unchecked. About a fifth of the library was added after this comparison: most of its magnets, ordered alloys and semimetals, every crystal of over 24 atoms, and those with Pr, Nd or a noble gas.", "properties": {"work of separation": {"bar": "missed, with an error in a change of 1.18 J/m², against a bar of 0.45 and 1.44 for predicting no change", "least_change_taken_as_resolved": "1.45 J/m²"}, "contact potential": {"bar": "missed, with an error in a change of 0.41 eV, against a bar of 0.30 and 0.82 for predicting no change", "least_change_taken_as_resolved": "0.45 eV"}}}, "warnings": ["Nothing tests how far the two crystals would react in time, or whether this interface could be grown. Other faces, endings or oxygen contents can give very different values."], "caution": "Some of these results are doubtful; see the notes after them.", "substrate": {"formula": "Nb4O5", "space_group": "P4_2/nmc", "lattice_lengths_A": [6.645, 6.645, 4.8], "face": "(100)", "cells_in_the_ending": 1, "outer_planes_before_relaxing": "Nb₂O, NbO₂ at 1.4 Å, NbO₂ at 1.9 Å", "on_the_relaxed_bare_face": "each element's outermost atom lies at a depth of 0.0 Å for O and 1.1 Å for Nb", "bare_work_function_eV": 4.24}, "film": {"formula": "Ta", "space_group": "Im-3m", "lattice_lengths_A": [3.294, 3.294, 3.294], "face": "(110)", "cells_in_the_ending": 1, "outer_planes_before_relaxing": "Ta, Ta at 2.3 Å", "note": "The lattice lengths are the unstrained crystal's, and the bare levels the strained film's.", "bare_work_function_eV": 4.92}, "fit": "4 cells of Ta(110) on 1 of Nb₄O₅(100), with [1-10] along [001], in 31.9 Å² and 56 atoms; the film is strained by +3.0% and +0.9% in the plane and −1.9% along its normal", "values": {"work_of_separation_J_per_m2": 4.18, "shortest_distance_across_A": 2.17, "contact_potential_eV": 0.68}, "standard_errors": {}, "definitions": {"work_of_separation_J_per_m2": "The energy to part the interface into two relaxed slabs, with the film still strained.", "shortest_distance_across_A": "The shortest distance between an atom of the substrate and one of the film.", "contact_potential_eV": "The film's work function less the substrate's, on the bare faces that join."}, "search": ["the learned potential PET-MAD, with D3's dispersion, relaxed 30 placings of 3 pairs of endings, and has a work of separation of 4.41 J/m² for this one", "Nb₄O₅ ends, before relaxing and in one cell of its face, in Nb₂O, NbO₂ at 1.4 Å, NbO₂ at 1.9 Å"], "other_endings": ["in the same DFT with Nb₄O₅ ending in NbO₂, Nb₂O at 1.4 Å, NbO₂ at 2.8 Å, which ranks 0.70 J/m² behind: contact potential +0.83 eV and work of separation 3.63 J/m², with a bare work function of 4.10 eV for Nb₄O₅ and Ta–O nearest across (its joined cell's furthest atom, of O, moved 0.31 Å)", "in the same DFT with Nb₄O₅ ending in NbO₂, NbO₂ at 0.6 Å, Nb₂O at 2.0 Å, which ranks 1.28 J/m² behind: contact potential +1.58 eV and work of separation 2.98 J/m², with a bare work function of 3.34 eV for Nb₄O₅ and Ta–O nearest across (its joined cell's furthest atom, of Nb, moved 0.58 Å)"], "bonding": "shortest distance across 2.17 Å (Ta–O, the film's atom first); contacts within 1.17 times their covalent radii and 0.7 Å of both atoms' shortest: Ta–O 9.4 per nm² at 2.17–2.22 Å, Ta–Nb 12.5 per nm² at 2.75 Å", "structure": {"cell_A": [[4.8, 0.0, 0.0], [0.0, 6.645, 0.0], [0.0, 0.0, 35.84]], "symbols": "Nb O O O O Nb Nb Nb O Nb O O O O Nb Nb Nb O Nb O O O O Nb Nb Nb O Nb O O O O Nb Nb Nb O Ta Ta Ta Ta Ta Ta Ta Ta Ta Ta Ta Ta Ta Ta Ta Ta Ta Ta Ta Ta", "substrate_atoms": 36, "positions_from_the_learned_potential_A": [[3.83, 3.32, 6.84], [4.72, 1.56, 6.52], [4.73, 5.09, 6.51], [2.4, 1.93, 6.98], [2.4, 4.71, 6.99], [3.42, 0.0, 7.11], [1.03, 5.3, 8.33], [1.03, 1.34, 8.33], [0.03, 3.32, 8.46], [3.41, 0.0, 9.73], [2.41, 1.88, 9.81], [2.41, 4.76, 9.81], [0.01, 1.43, 10.27], [0.01, 5.21, 10.27], [3.79, 3.32, 10.41], [1.42, 4.68, 11.7], [1.42, 1.96, 11.7], [2.4, 0.0, 11.7], [3.82, 3.32, 13.06], [0.0, 1.42, 13.12], [0.0, 5.23, 13.12], [2.39, 1.9, 13.59], [2.39, 4.74, 13.59], [3.38, 6.64, 13.63], [0.98, 5.25, 15.02], [0.98, 1.4, 15.02], [4.75, 3.32, 15.13], [3.38, 0.0, 16.27], [2.46, 1.95, 16.36], [2.46, 4.7, 16.36], [4.75, 1.46, 16.92], [4.75, 5.19, 16.92], [3.82, 3.32, 17.2], [1.52, 5.22, 18.17], [1.52, 1.41, 18.17], [2.94, 0.0, 19.05], [1.44, 6.64, 29.33], [1.43, 1.66, 27.17], [1.43, 0.0, 24.85], [1.42, 1.73, 22.57], [1.33, 0.0, 20.54], [3.84, 1.66, 29.33], [3.83, 3.32, 27.17], [3.83, 1.66, 24.85], [3.83, 3.32, 22.51], [3.81, 1.63, 20.17], [1.44, 3.32, 29.33], [1.43, 4.98, 27.17], [1.43, 3.32, 24.85], [1.42, 4.92, 22.57], [1.44, 3.32, 20.12], [3.84, 4.98, 29.33], [3.83, 6.64, 27.17], [3.83, 4.98, 24.85], [3.82, 0.0, 22.56], [3.81, 5.02, 20.17]], "relaxed_positions_A": [[3.83, 3.32, 6.84], [4.72, 1.56, 6.52], [4.73, 5.09, 6.51], [2.4, 1.93, 6.98], [2.4, 4.71, 6.99], [3.42, 0.0, 7.11], [1.03, 5.3, 8.33], [1.03, 1.34, 8.33], [0.03, 3.32, 8.46], [3.41, 0.0, 9.73], [2.41, 1.88, 9.81], [2.41, 4.76, 9.81], [0.01, 1.43, 10.27], [0.01, 5.21, 10.27], [3.79, 3.32, 10.41], [1.42, 4.68, 11.7], [1.42, 1.96, 11.7], [2.4, 0.0, 11.7], [3.82, 3.32, 13.06], [0.0, 1.42, 13.12], [0.0, 5.23, 13.12], [2.4, 1.9, 13.6], [2.4, 4.74, 13.6], [3.38, 6.64, 13.64], [1.0, 5.26, 15.02], [1.0, 1.38, 15.02], [4.77, 3.32, 15.12], [3.42, 0.0, 16.28], [2.48, 1.94, 16.38], [2.49, 4.71, 16.38], [4.8, 1.48, 16.9], [4.8, 5.17, 16.9], [3.8, 3.32, 17.23], [1.55, 5.23, 18.19], [1.55, 1.41, 18.19], [2.97, 0.0, 19.03], [1.45, 6.64, 29.31], [1.45, 1.66, 27.16], [1.44, 0.0, 24.83], [1.43, 1.72, 22.57], [1.34, 0.0, 20.53], [3.85, 1.66, 29.31], [3.85, 3.32, 27.16], [3.84, 1.66, 24.83], [3.85, 3.32, 22.5], [3.8, 1.63, 20.21], [1.45, 3.32, 29.31], [1.45, 4.98, 27.16], [1.44, 3.32, 24.83], [1.43, 4.92, 22.57], [1.4, 3.32, 20.16], [3.85, 4.98, 29.31], [3.85, 6.64, 27.16], [3.84, 4.98, 24.83], [3.83, 0.0, 22.57], [3.8, 5.02, 20.21]], "largest_force_eV_per_A": 0.028}, "notes_on_the_results": {"warnings": ["Alone, the slab of Nb₄O₅ has rearranged, moving an atom of O by 1.3 Å. Its bare levels are that slab's, and the work is measured against it."]}, "run_times": ["structure search with the learned potential PET-MAD and D3 (56 atoms): 104 s on 16 vCPUs (Intel Xeon).", "r²SCAN+rVV10 relaxation of a slab in our DFT code, 7 runs (20 to 56 atoms): 35 to 156 s each on 16 vCPUs (AMD EPYC, Intel Xeon).", "r²SCAN+rVV10 single point of a slab in our DFT code, 7 runs (20 to 56 atoms): 34 to 126 s each on 16 vCPUs (AMD EPYC)."]}